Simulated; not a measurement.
{"formula": "CsLiTiCl6", "space_group": "P312", "property": "band gap", "method": {"name": "HSE06, without phonons or spin–orbit coupling, but for the values that name the coupling", "program": "dft", "known_error": "We have no test on such crystals, and in our tests on other compounds of early transition metals HSE06 was usually wider than the measured gap, mostly an edge of absorption, by 0.4 to 1.0 eV."}, "notes": ["HSE06's band edges were sought on its k-mesh, at points where the ground state's bands lie at or near their edges, and where its own levels pointed to a narrower gap. So a place that symmetry doesn't fix is usually taken from those bands, and is only rough.", "Coordinates of k are in the reciprocal axes of the conventional cell."], "structure": {"cell": {"a": 6.338, "c": 7.719}, "sites": [["Cs", "1a", 0, 0, 0], ["Li", "1d", "1/3", "2/3", 0.5], ["Ti", "1f", "2/3", "1/3", 0.5], ["Cl", "6l", 0.3773, 0.0202, 0.6766]], "relaxed_in": "r²SCAN+rVV10", "starting_structure": "a calculated one from the Alexandria database"}, "values": {"band_gap_eV": 3.67, "gap_type": "indirect, but nearly direct", "valence_top_at": "near k = (0.33, 0.33, 0.4)", "conduction_bottom_at": "M", "least_direct_gap_eV": 3.69, "least_direct_gap_at": "M", "band_gap_with_spin_orbit_eV": 3.66}, "ground_state": {"method": "r²SCAN+rVV10", "program": "dft", "energy_above_hull_meV_per_atom": 56, "band_gap_eV": 2.61, "magnetic_order": "none"}, "notes_on_the_results": {"notes": ["The gap with spin–orbit coupling is HSE06's, less the 0.01 eV that the coupling takes from the gap in r²SCAN on this structure."]}, "run_times": {"this_property": ["HSE06 single point with band energies (9 atoms, 48 k-points, bands at 4 k-points): 30 s on 16 vCPUs (Intel Xeon).", "r²SCAN single point, 2 runs (9 atoms): 5 s (48 k-points) and 9 s (180 k-points) on 4 vCPUs (Intel Xeon).", "r²SCAN single point with band energies, 3 runs (9 atoms, 48 k-points): from 9 s (bands at 12 k-points) to 19 s (bands at 52 k-points) on 4 vCPUs, summing to 38 s.", "r²SCAN+SOC single point with band energies (9 atoms, 48 k-points, with a search for the band edges over many further k-points): 19 s on 16 vCPUs (Intel Xeon).", "Together these used 17 vCPU-minutes.", "Of these, the runs added for a study of the band edges with spin–orbit coupling (methods run: r²SCAN, r²SCAN+SOC) used 8.5 vCPU-minutes.", "A calculation may also rest on runs that weren't added for it."]}}